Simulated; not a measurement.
{"formula": "LaGaO3", "space_group": "Pnma", "property": "the elastic constants, and the bulk, shear and Young's moduli, in HSE06+D3", "method": {"name": "small strains in HSE06, starting from the crystal as relaxed in HSE06+D3", "program": "dft", "run_in": "HSE06+D3", "in_general": "The crystal is relaxed in HSE06, with D3 dispersion if its ground state is in HSE06+D3 or has layers, chains or molecules, and strained slightly along each independent direction, in its magnetic order. Each cell's atoms are relaxed on a coarse k-mesh, and r²SCAN's change of stress on a fine one corrects for that, except in magnetic, correlated or nearly gapless insulators. The moduli are Hill's means at 0 K. The DFT code relaxes the crystal and each strained cell's atoms, and gives the stresses. Our own scripts combine them and fit the constants."}, "values": {"bulk_modulus_in_HSE06+D3_in_GPa": null, "shear_modulus_in_HSE06+D3_in_GPa": null, "Young's_modulus_in_HSE06+D3_in_GPa": null}, "structure": {"cell": {"a": 5.448, "b": 7.701, "c": 5.469}, "sites": [["La", "4c", 0.0224, 0.25, 0.4944], ["Ga", "4a", 0, 0, 0], ["O", "4c", -0.0092, 0.25, 0.9294], ["O", "8d", 0.2249, 0.5378, 0.7255]], "relaxed_in": "HSE06+D3", "starting_structure": "a measured one from the Crystallography Open Database"}, "notes_on_the_results": {"notes": ["There are no elastic constants in HSE06+D3. The strained cells are first relaxed in r²SCAN+rVV10, from the hybrid's structure. There a strain of about 1% moves atoms by up to 0.30 Å, too far for the stresses to be taken as linear in it. So in that functional, and at that lattice, the crystal is very soft along that motion, or unstable."]}, "run_times": {"this_calculation": ["r²SCAN+rVV10 relaxation in a fixed cell for the elastic constants, 7 runs (20 atoms, 90 k-points): from 21 s (5 steps) to 71 s (14 steps) on 16 vCPUs, summing to 4.9 min."]}}